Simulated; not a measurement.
{"film": "amorphous In–Ga–Zn oxide (In:Ga:Zn = 2:1:2)", "defect": "one added H", "method": "Plane-wave PAW DFT in VASP 6.6.1, with the potentials In_d, Ga_d_GW, Zn, O and H, at 450 eV, in a periodic amorphous cell of about 72 metal atoms, made self-consistent at the one k-point (¼, ¼, ¼). Each run begins with a rough one in PBEsol, which in a charged cell gives a BRMIX warning, as it starts from neutral atoms. Every run is a single point at a structure that r²SCAN relaxed in our DFT code, in a cell that a learned potential had quenched. A defect's structure is a minimum from a search about one site. It needn't be the lowest there, nor its charge the stable one. The cell has one defect for about 100 O, and a uniform background cancels any charge. Its O are matched to the perfect film's by the least movement, which also names any vacant site, and a distance from the defect is from the nearest of that site and its H. r²SCAN and LAK are meta-GGAs, and HSE06 is a screened hybrid. A shift is a core electron's binding energy, as XPS sees it, less its element's mean in the perfect cell. An initial-state shift has no hole, and is that of the depth of r²SCAN's 1s level, for the metals too. A shift with the hole comes from the cost in total energy of taking an electron from one atom's O 1s, In 3d, Ga 2p or Zn 2p shell and out of the cell, while the valence electrons relax, without spin, and the atoms and the other core electrons are held. That cost less the 1s level's depth is set against its mean over eight O, or two atoms of that metal, drawn at random from the perfect cell, and the difference is added to the initial-state shift. A defect's cell is aligned with the perfect one on the levels of the half of the atoms that lie furthest from the defect. The atoms described are any hydroxyl's O, the nearest metal to any H on metal and, where electrons are trapped, the nearby metal or pair of metals whose spheres gain most s electrons in r²SCAN. Beside an H, those must also match the metals that hold the electrons in our DFT code. If that leaves no O or no metal, the most changed one is added, which is that within 4 Å whose 1s level the defect moves most, up or down. In, Ga and Zn count as bonded to O within 2.65, 2.35 and 2.5 Å, and to H within 2.45, 2.2 and 2.25, and H to O within 1.3.", "film's_making": "The film is modelled by 7 cubic, periodic and stoichiometric cells of 161 atoms, with no surface and no hydrogen of their own. A learned potential cooled each from a melt, at 10 K/ps from 1,900 to 700 K, at no pressure. 1 more of this film's cells was dropped for beginning to crystallise. r²SCAN relaxed the cells to zero pressure, though a cube keeps a shear stress of about 1 GPa, and aged them: it put a vacancy (neutral, and +2) or a proton at each O, or a hydride beside each metal atom, relaxed, undid that and relaxed again, and kept any form that was over 0.04 eV lower with no O–O or metal–metal bond. A wider search can still find lower ones. A sputtered or ALD film isn't made so, and its structure may differ.", "known_errors": "An initial-state shift can have the wrong sign beside a defect: in our first 450 or so defects, r²SCAN's hole added 0.4 to 1.0 eV at a hydroxyl, and took 0.3 to 1.0 eV from a metal with trapped electrons, 0.2 ± 0.1 from a hydride's metal and 0.1 ± 0.2 from an O beside a vacancy. Beside a charged defect that was alone, with no free carriers, the shifts would be roughly 0.2 eV higher for each positive charge and lower for each negative one, which can be 100% of them, and that isn't added. The few drawn atoms leave the zero of the shifts with a hole unsure by about 0.04 eV, or 8% of a shift of 0.5 eV. In five defects' cells, a cutoff of 600 eV or four k-points moved r²SCAN's shifts by at most 0.01 eV, or 2% of their mean size. Between gases, such shifts were within about 5% of those of PySCF with all electrons, though each metal had only two or three gases. No larger cell was tried, and no second code has repeated a film.", "lab_check": "Against hydroxyls' measured O 1s shifts in eight crystalline hydroxides and oxyhydroxides, r²SCAN's were 14% (0.16 eV) off on average, mostly too small, which passes our bar of 25%. LAK's and HSE06's were 12% off. In amorphous InGaZnO₄, ZnGa₂O₄ and ZnAl₂O₄, seven separations of O 1s from a metal's line, less the same in that metal's own oxide, were 92% (0.23 eV) off in r²SCAN, which misses that bar, though the sources themselves scatter by 0.1 to 0.3 eV. The shifts of metal–metal bonds in GaSe and InSe had the right sign and were 33% too small, but are too few for a test. No shift at a vacancy or a hydride was checked.", "series": "XPS shifts: added H atoms in amorphous In–Ga–Zn oxide (In:Ga:Zn = 2:1:2)", "cell": {"name": "cell 3, site 115", "atoms_with_no_defect": "In28 Ga14 Zn28 O91", "side_Å": 12.62, "film's_density_g/cm³": 6.03}, "charge": "−1", "hydrogen_is": "H on metal", "atoms_within_4_Å_of_the_defect_or_described_below,_by_their_numbers_in_this_cell,_xyz_in_Å": "H 161: 0.00 0.00 0.00; In 2: 0.96 1.64 0.03; In 17: -0.88 -0.31 -1.78; O 120: 2.26 -0.21 -0.94; O 115: -0.48 1.92 -1.71; O 139: -2.57 0.48 -0.57; O 105: -0.98 -2.31 -1.04; O 112: -0.87 2.20 1.38; O 76: 1.78 1.39 2.03; Zn 51: 0.05 1.14 2.92; O 156: -0.79 -0.62 3.01; Zn 59: 2.85 -1.39 0.48; In 18: -2.77 1.21 1.36; O 101: 0.50 -1.07 -3.24; Zn 66: 0.26 -2.16 2.69; O 144: 2.27 -1.82 2.33; In 21: 2.29 -1.89 -2.49; Zn 56: -3.77 -1.05 -0.26; In 1: 0.48 -3.86 -0.51; In 12: -2.56 2.56 -1.54; O 148: 3.21 2.29 -0.48", "about_this_form": ["This form is a minimum in r²SCAN, but not in HSE06. Relaxing it in HSE06 in our DFT code led to another structure, with a move of 0.5 Å. All values here, HSE06's included, are at r²SCAN's structure.", "This form came from a search for H on metal, which usually isn't the lowest at this charge: in r²SCAN a hydroxyl beside a metal–metal bond is often lower."], "atoms": [{"line": "O 1s of atom 101", "is": "the most changed O within 4 Å", "neighbours_(and_how_many_O_each_metal_has)": "In at 2.11 Å (6 O), In at 2.11 Å (6 O), In at 2.14 Å (5 O)", "from_the_defect_Å": 3.44, "in_the_perfect_film": "In at 2.05 Å (5 O), In at 2.08 Å (5 O), In at 2.15 Å (6 O)", "moved_from_there_Å": 0.13, "initial-state_shift_in_r²SCAN_eV": -0.44, "of_which_the_change_from_the_perfect_film_eV": -0.29, "shift_with_the_hole_eV": {"r²SCAN": -0.67, "LAK": -0.67, "HSE06": -0.67}}, {"line": "In 3d of atom 2", "is": "the nearest metal to an H on metal", "neighbours": "O at 2.18, 2.28, 2.34, 2.39, 2.40 and 2.46 Å; H at 1.90 Å; nearest metal Ga at 3.04 Å", "from_the_defect_Å": 1.9, "in_the_perfect_film": "O at 2.09, 2.17, 2.20, 2.22, 2.28 and 2.40 Å; nearest metal Ga at 3.00 Å", "moved_from_there_Å": 0.21, "initial-state_shift_in_r²SCAN_eV": 0.41, "of_which_the_change_from_the_perfect_film_eV": 0.48, "shift_with_the_hole_eV": {"r²SCAN": 0.17, "LAK": 0.19, "HSE06": 0.16}}], "other_atoms_within_4_Å": {"columns": "the atom (and its neighbours), its distance from the defect in Å, its initial-state shift in r²SCAN, and the change in that from the perfect film, in eV", "rows": ["In 17 (5 O and 1 H, was 6 O) 2.01 -0.29 0.22", "O 120 (In3Zn, was In2Zn) 2.45 -0.56 0.08", "O 115 (In3Ga) 2.62 -0.01 0.01", "O 139 (In3Zn) 2.68 -0.11 -0.03", "O 105 (In2Ga) 2.72 -0.41 0.10", "O 112 (In3Zn) 2.73 -0.02 -0.13", "O 76 (InZn3) 3.04 0.07 0.07", "Zn 51 (4 O) 3.13 0.06 -0.05", "O 156 (Zn3) 3.18 -0.38 0.00", "Zn 59 (4 O) 3.21 0.20 0.10", "In 18 (5 O) 3.32 0.06 0.06", "Zn 66 (4 O) 3.46 -0.41 0.06", "O 144 (InZn3) 3.73 0.01 0.11", "In 21 (6 O, was 5 O) 3.87 0.09 -0.18", "Zn 56 (4 O) 3.92 0.12 0.11", "In 1 (6 O) 3.92 -0.08 0.31", "In 12 (6 O) 3.94 0.41 0.06", "O 148 (In2GaZn) 3.98 0.23 -0.23"]}, "initial-state_shifts_in_r²SCAN_of_the_cell's_91_O": {"mean_change_from_the_perfect_film_of_the_10_within_4_Å_eV": -0.03, "greatest_eV": {"here": 0.64, "at_the_same_sites_in_the_perfect_film": 0.59}, "number_over_+0.8_eV": {"here": 0, "at_the_same_sites_in_the_perfect_film": 0}}, "rough_addition_to_the_shifts_beside_the_defect_if_it_were_alone,_with_no_background_or_free_carriers,_as_a_point_charge_in_the_film's_calculated_static_permittivity_eV": -0.2, "mean_seconds_for_one_hole_on_16_vCPUs,_with_the_last_two_starting_from_r²SCAN's_orbitals": {"the start in PBEsol": 244, "r²SCAN": 394, "LAK": 466, "HSE06": 2510}, "run_times": ["r²SCAN ground state, with core levels and field gradients, in VASP, 2 runs (161 to 162 atoms): 564 to 622 s each on 16 vCPUs (AMD EPYC, Intel Xeon).", "single points with a core hole in r²SCAN, then LAK, then HSE06, in VASP, 2 runs (162 atoms): 3,017 to 4,214 s each on 16 vCPUs (AMD EPYC, Intel Xeon).", "LAK ground state, with core levels and field gradients, in VASP (162 atoms): 694 s on 16 vCPUs (Intel Xeon).", "HSE06 ground state, with core levels and field gradients, in VASP (162 atoms): 2,972 s on 16 vCPUs (AMD EPYC)."]}